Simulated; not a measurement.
{"formula": "V2SiO4", "space_group": "Fd-3m", "property": "electronic permittivity and Born charges", "method": {"name": "HSE06 perturbation theory, with the ions held, on the structure from r²SCAN+U (U = 1 eV on V), in its magnetic order and averaged over that order's domains", "program": "dft", "known_error": "In our tests of HSE06 on 15 magnetic insulators, beside four in which it gave no value or didn't finish, the electronic permittivity was typically 6% from the measured one, and no crystal's mean error was much over 10%, except in two compounds of Eu, whose values were 20 and 51% too high."}, "notes": ["The indices and the reflectance, at normal incidence, hold well below the gap and above the vibrations, and the polarisability is by Clausius and Mossotti's relation.", "Tensors have x along a and y in the plane of a and b, and a Born tensor is that of the atom at its site's listed position, with a row for each direction of the field.", "The structure's stability wasn't tested in HSE06.", "The remaining notes are on the crystal's structure and ground state.", "In our tests on oxides, the gap in r²SCAN with a U missed measured ones by 0.5 eV on average, and was about as often too wide as too narrow.", "r²SCAN+U can choose the wrong magnetic order, or give one to a crystal that really has none."], "caution": "The crystal's structure or ground state is in some doubt; see the notes after the results.", "structure": {"origin_choice": 2, "cell": {"a": 8.24}, "sites": [["V", "16c", 0, 0, 0], ["Si", "8b", 0.375, 0.375, 0.375], ["O", "32e", 0.2596, 0.2596, 0.2596]], "relaxed_in": "r²SCAN+U (U = 1 eV on V)", "starting_structure": "a calculated one from the Materials Project"}, "values": {"electronic_permittivity": 4.35, "refractive_index": 2.09, "principal_refractive_indices": [2.086, 2.086, 2.086], "birefringence": 0.0, "reflectance_below_the_gap": 0.124, "electronic_polarisability_Å3_per_formula_unit": 8.81, "electronic_permittivity_tensor": [[4.35, 0, 0], [0, 4.35, 0], [0, 0, 4.35]], "born_charges_e": [{"site": "V", "mean": 2.04, "tensor": [[2.04, -0.17, -0.17], [-0.17, 2.04, -0.17], [-0.17, -0.17, 2.04]]}, {"site": "Si", "mean": 3.65}, {"site": "O", "mean": -1.93, "tensor": [[-1.93, -0.34, -0.34], [-0.34, -1.93, -0.34], [-0.34, -0.34, -1.93]]}]}, "ground_state": {"method": "r²SCAN+U", "program": "dft", "energy_above_hull_meV_per_atom": 0, "magnetic_order": "antiferromagnetic"}, "notes_on_the_results": {"notes": ["The remaining notes are on the crystal's structure and ground state.", "The crystal's relaxation began in space group Imma with 14 atoms in the primitive cell, and ended within 0.03 Å of the higher symmetry of space group Fd-3m.", "In its magnetic order, a distortion shifts atoms by up to 0.04 Å, which is averaged out in the structure that is given."]}, "run_times": {"this_property": ["HSE06 single point (28 atoms, 3×3×3 k-mesh, spin-polarised): 34 s on 16 vCPUs (AMD EPYC).", "HSE06 DFPT permittivity and Born charges with their ground state (28 atoms, 3×3×3 k-mesh, spin-polarised): 21 min on 32 vCPUs (AMD EPYC).", "Together these used 11 vCPU-hours."]}}